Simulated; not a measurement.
{"material": "Ti", "structure_type": "hcp", "space_group": "P6_3/mmc (194)", "method": "Plane-wave PAW DFT, on a perfect, fully ordered crystal. r²SCAN, PBEsol and RPBE each relaxed it at 0 K within its space group, and searched its primitive cell for a lower electronic or magnetic state. Each keeps its own lattice. The main method is r²SCAN, whose lattice and moments any further method takes, with no such search. Spin–orbit coupling is left out unless it's named. Each film or square line is a flawless single crystal at 295 K, with the bulk's bands, and with walls that are assumed to scatter every electron diffusely. Grain boundaries, liners, surface states and confinement are left out, so the narrowest widths only show that model's limit. It's solved in the relaxation-time approximation, in which each state takes the transport time of the nearest patch of the Fermi surface in the bulk's full Boltzmann solution for scattering by phonons. A mean is over 192 evenly spread orientations, as for long grains in series.", "lab_check": "This model passed its lab check on elemental metals' films. With diffuse faces the main method differed from 16 measured rises in resistivity of thin single-crystal films, of 6 elemental metals and nearly all from one laboratory, by 39% on average (12 too low), where our limit for passing is 50%, and gave about half of the one magnet's. It differed from 12 less certain values by a factor of 1.5 on average. An earlier study of this model missed a stricter limit on more films. Lines are unchecked. No compound has a firm check.", "conventional_cell_by_method": {"r²SCAN": {"a_A": 2.9357, "c_A": 4.6383}, "PBEsol": {"a_A": 2.901, "c_A": 4.5903}, "RPBE": {"a_A": 2.9668, "c_A": 4.6966}}, "primitive_cell_in_r²SCAN": {"vectors_A": [[2.9357, 0.0, 0.0], [-1.4679, 2.5424, 0.0], [0.0, 0.0, 4.6383]], "fractional_sites": [["Ti", 0.3333, 0.6667, 0.25], ["Ti", 0.6667, 0.3333, 0.75]]}, "doubts": ["Some of these results are doubtful; see the notes after them."], "largest_difference_from_a_fuller_solution_on_the_Cartesian_axes_at_5_to_20_nm_percent": {"PBEsol": 0.9, "RPBE": 0.7}, "widths_nm": [2, 3, 4, 5, 7, 10, 15, 20, 30, 50], "mean_resistivity_uohm_cm": {"PBEsol": {"bulk": 48.3, "film": [77.1, 67.6, 62.6, 59.6, 56.2, 53.7, 51.8, 50.9, 50.0, 49.3], "line": [106.0, 86.4, 76.6, 70.6, 63.9, 59.0, 55.3, 53.4, 51.7, 50.3]}, "RPBE": {"bulk": 45.1, "film": [74.8, 65.0, 59.9, 56.8, 53.3, 50.7, 48.7, 47.7, 46.8, 46.1], "line": [105.0, 84.8, 74.5, 68.3, 61.3, 56.2, 52.3, 50.4, 48.5, 47.1]}}, "least_and_most_of_the_orientations_tried_in_PBEsol_uohm_cm": {"film": {"5 nm": [57.1, 61.9], "10 nm": [52.3, 55.0], "20 nm": [49.9, 51.8]}, "line": {"5 nm": [68.2, 74.0], "10 nm": [57.6, 60.8], "20 nm": [52.5, 54.6]}}, "by_top_face_in_PBEsol_uohm_cm": {"(0001), with the current along [11-20]": {"film": {"5 nm": 61.8, "10 nm": 55.0, "20 nm": 51.8}, "line": {"5 nm": 71.8, "10 nm": 59.8, "20 nm": 54.1}}, "(0001), with the current at right angles to [11-20]": {"film": {"5 nm": 61.8, "10 nm": 55.0, "20 nm": 51.8}, "line": {"5 nm": 74.0, "10 nm": 60.8, "20 nm": 54.6}}, "(10-10), with the current along [-12-10]": {"film": {"5 nm": 58.8, "10 nm": 53.7, "20 nm": 51.2}, "line": {"5 nm": 71.8, "10 nm": 59.8, "20 nm": 54.1}}, "(10-10), with the current at right angles to [-12-10]": {"film": {"5 nm": 58.6, "10 nm": 52.8, "20 nm": 49.9}, "line": {"5 nm": 70.6, "10 nm": 58.5, "20 nm": 52.7}}, "(11-20), with the current along [0001]": {"film": {"5 nm": 59.6, "10 nm": 53.1, "20 nm": 50.1}, "line": {"5 nm": 70.6, "10 nm": 58.5, "20 nm": 52.7}}, "(11-20), with the current at right angles to [0001]": {"film": {"5 nm": 61.9, "10 nm": 54.9, "20 nm": 51.7}, "line": {"5 nm": 74.0, "10 nm": 60.8, "20 nm": 54.6}}, "(10-11), with the current along [-12-10]": {"film": {"5 nm": 60.5, "10 nm": 54.4, "20 nm": 51.5}, "line": {"5 nm": 72.4, "10 nm": 60.2, "20 nm": 54.3}}, "(10-11), with the current at right angles to [-12-10]": {"film": {"5 nm": 58.0, "10 nm": 52.5, "20 nm": 50.0}, "line": {"5 nm": 69.2, "10 nm": 58.1, "20 nm": 52.7}}}, "no_result": {"r²SCAN": "Its harmonic phonons have imaginary modes, of up to 1.9i meV, beside which the resistivity has no converged value. With any such modes left out, the bulk's mean came to 46.7 µΩ cm at 295 K, which may be far off."}, "mean_resistivity_of_a_10_nm_line": {"range_across_methods_as_percent_of_their_mean": 4.9, "over_copper's_in_the_same_functional": {"PBEsol": 7.35, "RPBE": 6.47}}, "mean_resistivity_of_a_5_nm_line": {"range_across_methods_as_percent_of_their_mean": 3.3, "over_copper's_in_the_same_functional": {"PBEsol": 4.92, "RPBE": 4.43}}, "notes_on_the_results": {"doubts": ["Its lattice has imaginary harmonic phonons at 295 K in r²SCAN, of up to 1.9i meV. Whether the real crystal keeps this structure wasn't calculated."]}, "run_times": ["r²SCAN relaxation of the crystal, with a search for lower electronic states, in the DFT code (2 atoms): 23 s on 16 vCPUs (AMD EPYC).", "PBEsol relaxation of the crystal, with a search for lower electronic states, in the DFT code (2 atoms): 11 s on 32 vCPUs (AMD EPYC).", "RPBE relaxation of the crystal, with a search for lower electronic states, in the DFT code (2 atoms): 12 s on 32 vCPUs (AMD EPYC).", "r²SCAN phonons and phonon-limited resistivity, in the DFT code (2 atoms): 263 s on 32 vCPUs (AMD EPYC).", "PBEsol phonons and phonon-limited resistivity, in the DFT code (2 atoms): 252 s on 32 vCPUs (AMD EPYC).", "RPBE phonons and phonon-limited resistivity, in the DFT code (2 atoms): 98 s on 32 vCPUs (AMD EPYC)."]}